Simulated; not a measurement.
{"formula": "Ag2CrV2S6", "space_group": "C2/m", "property": "effective masses", "method": {"name": "r²SCAN without spin–orbit coupling or phonons, as the bare bands' conductivity masses, averaged over each edge's carriers at 300 K", "program": "The DFT code and BoltzTraP2 26.3.1", "known_error": "We have no test on magnets, whose masses depend strongly on the functional."}, "notes": ["A carrier's mass is the harmonic mean over directions.", "The distance to the next band is the least at one k-point, among the states within 0.1 eV of the edge.", "The moments are held in their order, which a real crystal may have lost at 300 K. Another order, even of nearly the same energy, can halve or double a heavy mass.", "The remaining notes are on the crystal's structure and ground state.", "r²SCAN can choose the wrong magnetic order, or give one to a crystal that really has none."], "caution": "Some of these results are doubtful; see the notes after them.", "structure": {"cell": {"a": 5.839, "b": 10.261, "c": 7.54, "beta": 104.27}, "sites": [["Ag", "4g", 0, 0.1646, 0], ["Cr", "2c", 0, 0, 0.5], ["V", "4h", 0, 0.3583, 0.5], ["S", "4i", 0.3922, 0, 0.703], ["S", "8j", 0.1058, 0.1708, 0.3228]], "relaxed_in": "r²SCAN", "starting_structure": "a calculated one from the Alexandria database"}, "values": {"electron_mass_mₑ": 2.6, "electron_masses_by_direction_mₑ": {"at 4° from a": 1.5, "along b": 2.3, "at 4° from the normal to the ab plane": 20}, "electron_density_of_states_mass_mₑ": 3.9, "effective_density_of_conduction_states_at_300_K_per_cm3": 1.9e+20, "distance_to_the_next_conduction_band_of_its_spin_eV": 0.06, "hole_mass_mₑ": 2.1, "hole_masses_by_direction_mₑ": {"at 15° from the normal to the bc plane": 1.0, "at 15° from c": 3.2, "along b": 11}, "hole_density_of_states_mass_mₑ": 3.8, "effective_density_of_valence_states_at_300_K_per_cm3": 1.9e+20, "distance_to_the_next_valence_band_of_its_spin_eV": 0.18}, "ground_state": {"method": "r²SCAN", "program": "dft", "energy_above_hull_meV_per_atom": 34, "magnetic_order": "antiferromagnetic"}, "notes_on_the_results": {"notes": ["The gap of these bands, 0.22 eV, is well under HSE06's, 0.78, but HSE06 can overstate the gaps of such compounds, so either may be the nearer.", "The real crystal may be a metal, without these band edges.", "The magnetic cell is twice as large as the crystal's primitive cell. That folds the bands, so the next band can be the same one, brought from another wavevector.", "The remaining notes are on the crystal's structure and ground state.", "Calculated moments can open a gap as narrow as this crystal's in one that is really a metal, as r²SCAN's do in TaSe₂, though a real gap may also be wider."]}, "run_times": {"this_property": ["r²SCAN single point with band energies, 7 runs (22 atoms, 240 k-points, spin-polarised): from 29 s (bands at 1 k-point) to 2.3 min (bands at 320 k-points) on 16 vCPUs (AMD EPYC), summing to 9.7 min.", "BoltzTraP2, band interpolation and Boltzmann transport (22 atoms, 12 bands, 565 irreducible k-points): 14 s on 4 vCPUs (AMD EPYC).", "Together these used 2.6 vCPU-hours."]}}